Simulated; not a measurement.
{"step": "Al(C2H5)2(Cp)* → Al(C2H5)2* + (Cp)*", "abbreviations": {"Cp": "cyclopentadienyl, C5H5"}, "face": "η₂-CuAl(001)", "about": "Part of a network of reactions for the thermal atomic layer deposition of CuAl on itself. The slab was cut from the crystal at rev-vdW-DF2's lattice (a = 12.064, b = 4.085, c = 6.914 Å), and is 11.3 Å thick, with its lowest 70% of atoms held and Al and Cu outermost. That cell is monoclinic, with β = 124.9°. In rev-vdW-DF2 it had the lowest surface energy of 43 endings of 6 low-index faces that aren't polar, each in its smallest cell, at chemical potentials midway between those of the film's equilibria with its two neighbouring solids. In rev-vdW-DF2's tests of this slab with Cl, CO and an adatom, a finer k-mesh than the energies' moved an energy of adsorption by up to 0.02 eV (1.6%), a wider cell (where the site was the same) by 0.01 eV (1.1%), and more held layers by 0.05 eV (3.6%), where the percentages are of those energies' mean size. The film is taken to be this form of the crystal, though it may grow in another, or be amorphous.", "method": "Plane-wave PAW DFT in our DFT code. rev-vdW-DF2 made the structures and vibrations, from starts that learned potentials proposed, and r²SCAN+rVV10, optB88-vdW and RPBE are single points on those structures. optB88-vdW is close kin to rev-vdW-DF2, so their agreement shows little, and RPBE has no dispersion, so it binds large fragments too weakly. A star marks what is adsorbed. Each fragment is alone in its cell on a clean face, where a film that grows is crowded and rough. Energies are electronic, with no zero-point energy unless they say so. The slab is Al72Cu66, with its lowest 96 atoms held, in a cell of 1.48 nm² by 30 Å, with a dipole correction. Its k-mesh is 2×2 shifted for structures and 3×3 shifted for energies, which are extrapolated from a Gaussian smearing of 0.2 eV. Each energy had a search for lower electronic states. rev-vdW-DF2's also tested for a magnet, and the other methods have spin only where it found one. Wavenumbers are with the slab held still, so by the reduced mass the stretch of a bond to one of its atoms is too low, by up to about half where that atom is much the lighter. Reactants and products are each at their lowest found, and apart, from runs that aren't among those timed here. Free molecules and solids were relaxed in rev-vdW-DF2 too, in cells and meshes of their own, and each method has one cutoff for them and the slab. Atoms count as bonded within 1.22 times the sum of their covalent radii plus 0.1 Å, and hollows of different stacking aren't told apart.", "search": "The learned potential PET-MAD began 32 scans, and refined the lowest, which it also tried at 24 other places. Another learned potential climbed from 32 copies of the lowest tops. DFT tried 3 of the lowest paths, and a lower one may exist. Moves between sites and conformers are taken to be faster than the step. One calculator jumped between all these structures, which is the likely cause of any warning on its trajectory's energy.", "known_errors": ["Against 15 barriers of small molecules on Ru, Rh, Ir and NiAl, derived from measurements (three are those of functionals that match molecular beams, one of them RPBE), the mean absolute error was 0.41 eV (46% of the mean size) in rev-vdW-DF2, 0.50 (55%) in r²SCAN+rVV10, 0.35 (39%) in optB88-vdW and 0.16 (18%) in RPBE. On average rev-vdW-DF2 put the 7 from the gas 0.56 eV (77%) too low, the 5 splittings on the surface 0.29 eV (31%) too low and the 3 recombinations 0.28 eV (22%) too high. In rev-vdW-DF2, 29 differences between them of over 0.2 eV (0.87 on average) were 58% off, and 86% had the right sign. So rev-vdW-DF2 missed our pass mark (0.2 eV and 25%, with differences under 50% off and 85% right in sign). RPBE met it. Trends between faces are barely tested. No measured case had a halogen, a precursor or a large ligand, or was on Mo or a silicide.", "In all 26 whole reactions that were checked against tabulated enthalpies (of metal halides, carbonyls and RuO₄), all four methods put the way from the gaseous precursor to the film too far uphill, by a mean 1.6 to 1.9 eV a molecule (47% to 57% of the mean size). Their spread doesn't show this error, and how it's shared among the steps is unknown.", "A random 162 steps were searched again on PET-MAD alone, about three times as hard and from another seed. In rev-vdW-DF2 its top was over 0.1 eV lower (about 14% of a typical barrier) in 24, and that much higher in 11. Only 10 of the lower ones were converged saddles that lead to the products, and those were at most 0.5 eV lower.", "As a test of the program alone, VASP made r²SCAN+rVV10 single points on the same structures for 1099 steps of smaller fragments without spin. Its barriers differed from our DFT code's by a mean 0.004 eV (0.6% of their mean size), and by at most 0.03."], "outcome": "The top is a saddle that was converged on DFT's forces, with a negative curvature along its mode. DFT relaxations from its two sides gave the structures before and after it. Those could stop at 0.05 eV/Å, so either may be a shelf and no true minimum.", "top_above_the_reactants_eV": {"rev-vdW-DF2": 0.26, "r²SCAN+rVV10": 0.21, "optB88-vdW": 0.35, "RPBE": 0.24, "range": "0.14 eV, 53% of their mean size (0.14 eV without RPBE)"}, "top_above_the_free_molecule_eV": {"rev-vdW-DF2": -1.35, "r²SCAN+rVV10": -1.47, "optB88-vdW": -1.4, "RPBE": 0.38, "range": "1.85 eV, 161% of their mean size (0.12 eV without RPBE)", "signs": "differ, but only by RPBE's"}, "reaction_energy_eV": {"rev-vdW-DF2": -0.36, "r²SCAN+rVV10": -0.37, "optB88-vdW": -0.3, "RPBE": -0.65, "range": "0.35 eV, 83% of their mean size (0.07 eV without RPBE)", "signs": "agree"}, "rates": {"about": "By transition-state theory, at kT/h over the highest in free energy of the top and the two sides, with no tunnelling, diffusion or count of equivalent paths. Where two fragments meet, a constant is per site, and is to be multiplied by both coverages. The adsorbate's atoms vibrate harmonically on a rigid slab, with imaginary modes and those under 50 cm⁻¹ raised to that, which understates the entropy of what is loosely bound.", "°C": [200, 300, 400], "forward": {"rev-vdW-DF2_zero_point_change_to_the_top_eV": -0.01, "rev-vdW-DF2_prefactor_over_the_top_at_300_°C_per_s": "2.7e+13", "log10_rate_constant_per_s": {"rev-vdW-DF2": [10.7, 11.2, 11.6], "r²SCAN+rVV10": [11.3, 11.7, 12.0], "optB88-vdW": [9.8, 10.4, 10.9], "RPBE": [11.0, 11.5, 11.8], "range": [1.5, 1.3, 1.1], "range_without_RPBE": [1.5, 1.3, 1.1]}}, "backward": {"rev-vdW-DF2_zero_point_change_to_the_top_eV": -0.04, "rev-vdW-DF2_prefactor_over_the_top_at_300_°C_per_s": "4.4e+11", "log10_rate_constant_per_s": {"rev-vdW-DF2": [5.5, 6.6, 7.3], "r²SCAN+rVV10": [5.9, 6.9, 7.6], "optB88-vdW": [5.2, 6.3, 7.1], "RPBE": [2.6, 4.2, 5.3], "range": [3.3, 2.7, 2.3], "range_without_RPBE": [0.7, 0.6, 0.5]}}, "from_the_gas": {"about": "Of an ideal gas that is trapped at every collision, and then either leaves or takes this step, on 15 sites a nm².", "collisions_per_site_and_s_at_10_Pa": [6600.0, 6000.0, 5500.0], "log10_chance_per_collision": {"rev-vdW-DF2": [0.0, 0.0, 0.0], "r²SCAN+rVV10": [0.0, 0.0, 0.0], "optB88-vdW": [0.0, 0.0, 0.0], "RPBE": [-10.7, -10.0, -9.5], "range": [10.7, 10.0, 9.5], "range_without_RPBE": [0.0, 0.0, 0.0]}}}, "in_rev-vdW-DF2": {"apart": {"Al(C2H5)2(Cp)*": "Al to 2 Al and 1 Cu; C to 1 Al (×5)", "Al(C2H5)2*": "Al to 3 Al and 2 Cu; C to 1 Al", "(Cp)*": "C to 1 Al"}, "along_the_path": {"before": {"eV_against_the_top_on_the_structures_mesh": -0.27, "parting_Al1–C20_Å": 2.03, "bonded": "Al to 2 Al and 1 Cu; C to 1 Al (×4)"}, "top": {"eV_against_the_top_on_the_structures_mesh": 0.0, "parting_Al1–C20_Å": 2.62, "bonded": "Al to 2 Al and 2 Cu; C to 1 Al (×2); C to 1 Cu"}, "after": {"eV_against_the_top_on_the_structures_mesh": -0.12, "parting_Al1–C20_Å": 3.44, "bonded": "Al to 3 Al and 2 Cu; C to 1 Al (×4); C to 1 Cu"}}, "at_the_top": {"bonds_to_the_slab_Å": {"Al1–Cu(s)": [2.39, 2.84], "Al1–Al(s)": [2.83, 2.9], "C18–Al(s)": [2.04], "C20–Cu(s)": [2.15], "C22–Al(s)": [2.06]}, "own_bonds_Å": {"Al1–C2": 2.0, "C2–C5": 1.54, "Al1–C9": 2.02, "C9–C12": 1.53, "C16–C18": 1.48, "C18–C20": 1.55, "C20–C22": 1.55, "C16–C24": 1.38, "C22–C24": 1.47}, "bader_charge_e": -1.07, "bader_charges_e": {"Al1": 1.98, "C2": -0.65, "C5": 0.03, "C9": -0.68, "C12": 0.03, "C16": -0.2, "C18": -0.54, "C20": -0.26, "C22": -0.52, "C24": -0.13}, "work_function_eV": {"clean": 4.1, "with_it": 3.83}, "d_band_centre_of_the_bonded_atoms_when_clean_eV": -3.66, "largest_move_of_a_slab_atom_Å": 0.32, "wavenumbers_cm-1": "60i 39 51 62 85 89 98 126 134 147 176 192 213 222 246 252 310 313 327 500 520 544 564 586 600 684 732 767 793 825 882 888 893 898 934 938 943 975 980 990 1001 1044 1079 1127 1169 1170 1198 1201 1214 1234 1318 1355 1357 1373 1376 1438 1440 1450 1451 1474 2858 2865 2888 2897 2912 2918 2919 2943 2953 2963 2969 2983 2988 3064 3083", "structure_Å": "Al1 0.00 0.00 1.65; C2 -0.12 1.68 2.75; H3 -0.35 2.57 2.14; H4 -1.00 1.56 3.41; C5 1.14 1.95 3.58; H6 1.03 2.86 4.20; H7 2.03 2.11 2.94; H8 1.38 1.12 4.26; C9 1.10 -1.46 2.51; H10 1.63 -2.16 1.83; H11 1.94 -0.86 2.93; C12 0.41 -2.27 3.62; H13 -0.32 -2.97 3.19; H14 1.14 -2.86 4.20; H15 -0.13 -1.63 4.33; C16 -4.45 -2.16 2.25; H17 -5.10 -3.01 2.49; C18 -2.99 -2.30 2.02; H19 -2.51 -2.95 2.78; C20 -2.46 -0.84 2.00; H21 -1.83 -0.67 2.90; C22 -3.71 0.07 2.05; H23 -3.65 0.91 2.76; C24 -4.84 -0.85 2.29; H25 -5.85 -0.50 2.52; Cu(s) 0.53 0.18 -1.13; Al(s) 0.30 -2.11 -0.21; Al(s) -1.10 1.84 -0.30; Cu(s) -1.66 -0.56 0.03; Al(s) -2.45 -3.00 0.18; Al(s) -3.77 0.92 0.18"}}, "notes": ["Whatever has over nine atoms other than H is in a wider cell than the rest. Each energy is taken against its own cell's clean slab.", "In RPBE the reactant lies above the free molecule at this structure, so that method's rates here mean little.", "No barrier was sought between the gas and its adsorbed state."], "doubts": ["Some of these results are doubtful; see the notes after them."], "notes_on_the_results": {"doubts": ["Al(C2H5)2(Cp)* has a ring that lies on the slab, and holds its Al by only one carbon, so it's well on the way to splitting."]}, "run_times": ["a search for a fragment's poses with the learned potential PET-MAD (163 atoms): 1,543 s on 16 vCPUs (Intel Xeon).", "a search for a step's saddles with the learned potential PET-MAD (163 atoms): 3,388 s on 16 vCPUs (Intel Xeon).", "rev-vdW-DF2 search for a saddle and its ends in our DFT code, with the learned potential PET-MAD choosing the steps, 2 runs (163 atoms): 1,306 to 1,805 s each on 16 vCPUs (AMD EPYC, Intel Xeon).", "rev-vdW-DF2 relaxation of a slab in our DFT code (138 atoms): 83 s on 16 vCPUs (AMD EPYC).", "rev-vdW-DF2 single point on a slab in our DFT code, with a search for lower electronic states, 3 runs (138 to 163 atoms): 58 to 1,505 s each on 16 vCPUs (AMD EPYC, Intel Xeon).", "r²SCAN+rVV10 single point on a slab in our DFT code, with a search for lower electronic states, 2 runs (138 to 163 atoms): 311 to 583 s each on 16 vCPUs (AMD EPYC, Intel Xeon).", "optB88-vdW single point on a slab in our DFT code, with a search for lower electronic states, 2 runs (138 to 163 atoms): 170 to 238 s each on 16 vCPUs (Intel Xeon).", "RPBE single point on a slab in our DFT code, with a search for lower electronic states, 2 runs (138 to 163 atoms): 131 to 166 s each on 16 vCPUs (Intel Xeon).", "searches for saddles and their ends with a learned potential, and not DFT (163 atoms): 33 s on one shared H100.", "rev-vdW-DF2 force constants of an adsorbate by finite differences in our DFT code, 5 runs (163 atoms): 935 to 2,480 s each on 16 vCPUs (AMD EPYC, Intel Xeon)."]}